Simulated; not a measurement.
{"formula": "Pd17Se15", "space_group": "Pm-3m", "property": "phonon spectrum", "method": {"name": "harmonic phonons by finite displacements in r²SCAN", "program": "The DFT code for the forces and phonopy 4.13 for the interpolation, with our own scripts for the force constants and sums", "known_error": "In our tests on crystals that r²SCAN makes metals without moments, the entropy at 298 K was typically 2% from the measured one and at worst 13% too low (13 crystals), the highest optical frequency at Γ, without any longitudinal shift, typically 4% and at worst 14% (14), and the zone's boundary wasn't tested."}, "notes": ["The force constants are from frozen waves at 4 distinct wavevectors, on a superlattice that is at least 21 Å across.", "The electrons are smeared by 0.15 eV, which weakens any anomaly that comes from the Fermi surface.", "The sums over the modes are given whether or not the crystal survives to each temperature, and leave out anharmonicity, thermal expansion and the electrons' part.", "The k-points can move a metal's low modes far: in our tests a denser mesh raised one by half in one metal, and made a large imaginary one real in another.", "An instability that the Fermi surface causes between the calculated wavevectors could be missed, as could a weak one to a uniform strain.", "The Debye temperature is that of a Debye spectrum with the same mean frequency, and can lie far from the usual one, which rests on the sound waves.", "The dispersion's lines are in the reciprocal axes of the conventional cell, and run from Γ up to the wave that doubles the primitive cell. A point with * is interpolated, which is least sure for the lowest branches, and can make a real mode imaginary. Only the lowest and the highest modes are listed, and … stands for the rest."], "structure": {"cell": {"a": 10.695}, "sites": [["Pd", "1a", 0, 0, 0], ["Pd", "3c", 0, 0.5, 0.5], ["Pd", "6f", 0.2598, 0.5, 0.5], ["Pd", "24m", 0.1486, 0.1486, 0.3499], ["Se", "6e", 0.2414, 0, 0], ["Se", "12i", 0, 0.3306, 0.3306], ["Se", "12j", 0.5, 0.2699, 0.2699]], "relaxed_in": "r²SCAN", "starting_structure": "a measured one from the Crystallography Open Database"}, "values": {"has_imaginary_modes": false, "highest_frequency_cm-1": 254, "optical_frequencies_at_gamma_cm-1": [48, 48, 48, 50, 50, 50, 53, 53, 53, 60, 60, 60, 61, 61, 64, 64, 66, 66, 66, 68, 68, 68, 70, 70, 70, 72, 72, 72, 72, 72, 72, 73, 81, 81, 81, 81, 81, 82, 82, 82, 86, 86, 86, 86, 91, 91, 91, 93, 93, 93, 93, 93, 95, 95, 95, 98, 100, 100, 100, 107, 107, 107, 111, 114, 114, 115, 116, 116, 118, 118, 118, 118, 118, 122, 122, 122, 124, 124, 124, 125, 125, 125, 127, 127, 127, 133, 143, 143, 143, 144, 146, 146, 146, 162, 162, 162, 163, 163, 163, 167, 167, 167, 167, 167, 173, 173, 173, 174, 174, 174, 175, 175, 175, 186, 188, 188, 188, 190, 190, 190, 190, 190, 192, 192, 192, 193, 195, 195, 195, 197, 197, 197, 200, 200, 201, 201, 201, 203, 203, 203, 206, 206, 206, 206, 207, 207, 208, 208, 208, 208, 208, 209, 211, 211, 211, 212, 212, 212, 213, 213, 213, 215, 220, 220, 220, 221, 221, 224, 225, 225, 225, 228, 228, 228, 232, 232, 232, 237, 237, 248, 248, 248, 249, 249, 249, 251, 254, 254, 254], "frequencies_at_zone_boundary_cm-1": {"X": [29, 29, 35, 35, 47, 47, 49, 50, 50, 52, 52, 52, 54, 54, 55, 63, 63, 64, 64, 64, 65, 65, 68, 69, 69, 70, 70, 70, 71, 72, 72, 72, 75, 77, 77, 77, 80, 81, 81, 82, 83, 83, 83, 83, 84, 85, 89, 89, 91, 91, 91, 93, 95, 95, 96, 97, 97, 97, 97, 98, 98, 99, 101, 107, 108, 108, 108, 111, 112, 112, 118, 120, 120, 120, 121, 121, 123, 123, 125, 126, 127, 127, 128, 128, 130, 130, 135, 137, 138, 138, 139, 139, 143, 145, 149, 149, 152, 152, 162, 163, 163, 163, 165, 166, 166, 166, 166, 167, 170, 170, 172, 174, 174, 174, 183, 183, 185, 187, 187, 187, 188, 192, 192, 192, 192, 192, 193, 193, 193, 194, 196, 196, 196, 197, 197, 197, 197, 201, 202, 203, 203, 204, 205, 205, 206, 206, 207, 207, 208, 208, 208, 208, 209, 210, 210, 211, 211, 211, 211, 211, 213, 213, 214, 217, 217, 219, 220, 220, 222, 223, 223, 225, 225, 225, 225, 226, 230, 232, 233, 233, 237, 242, 245, 247, 247, 249, 251, 251, 251, 252, 253, 253], "M": [31, 37, 37, 38, 38, 47, 50, 50, 50, 51, 51, 52, 53, 54, 54, 57, 58, 58, 58, 62, 63, 63, 65, 68, 69, 69, 69, 70, 70, 72, 74, 74, 74, 76, 79, 79, 81, 82, 82, 84, 87, 87, 87, 89, 89, 90, 90, 91, 94, 94, 94, 94, 95, 95, 96, 96, 96, 98, 98, 100, 101, 102, 104, 104, 105, 105, 106, 106, 110, 110, 117, 117, 118, 120, 120, 122, 122, 122, 124, 124, 125, 126, 131, 131, 131, 133, 138, 138, 138, 138, 138, 140, 148, 148, 148, 150, 150, 150, 156, 160, 161, 162, 163, 163, 165, 167, 167, 167, 168, 169, 169, 173, 173, 179, 180, 183, 184, 184, 185, 188, 188, 188, 190, 192, 193, 193, 193, 194, 196, 196, 197, 197, 197, 197, 197, 197, 197, 198, 201, 203, 203, 204, 205, 206, 206, 206, 206, 207, 207, 208, 208, 209, 209, 209, 210, 210, 212, 212, 212, 212, 213, 213, 216, 216, 216, 217, 218, 221, 222, 222, 224, 224, 224, 226, 227, 229, 229, 233, 233, 234, 240, 241, 246, 246, 247, 248, 251, 251, 252, 252, 253, 253], "R": [36, 36, 36, 41, 41, 41, 42, 42, 43, 43, 43, 47, 47, 47, 56, 56, 56, 56, 56, 56, 64, 64, 64, 68, 68, 68, 74, 74, 74, 77, 77, 77, 77, 80, 80, 80, 82, 82, 82, 86, 86, 86, 86, 86, 86, 86, 86, 86, 86, 93, 97, 97, 97, 97, 97, 98, 99, 99, 99, 109, 109, 109, 111, 111, 111, 111, 111, 111, 113, 113, 115, 118, 118, 118, 119, 119, 119, 120, 120, 120, 122, 122, 122, 130, 130, 130, 132, 132, 133, 138, 144, 144, 144, 146, 146, 146, 154, 154, 160, 160, 160, 161, 161, 163, 166, 166, 166, 171, 171, 171, 171, 171, 171, 175, 175, 182, 182, 182, 187, 188, 188, 188, 192, 192, 192, 192, 195, 195, 195, 195, 195, 195, 197, 197, 197, 197, 198, 198, 198, 202, 202, 202, 202, 206, 206, 206, 206, 206, 206, 208, 208, 211, 211, 212, 212, 212, 212, 212, 212, 214, 214, 215, 215, 215, 215, 215, 215, 221, 221, 221, 225, 225, 225, 227, 227, 227, 229, 233, 233, 233, 240, 240, 248, 248, 248, 248, 248, 248, 250, 254, 254, 254]}, "dispersion_cm-1": {"(ζ, 0, 0)": {"ζ = 0": [0, 0, 0, 48, 48, 48, 50, 50, 50, 53, 53, 53, 60, 60, 60, 61, 61, 64, 64, 66, 66, 66, 68, 68, 68, 70, 70, 70, 72, 72, 72, 72, 72, 72, 73, 81, 81, 81, 81, 81, 81, 81, 81, "…", 237, 237, 248, 248, 248, 249, 249, 249, 251, 254, 254, 254], "ζ = 1/4*": [17, 17, 32, 44, 44, 48, 49, 49, 51, 52, 52, 56, 57, 57, 57, 57, 61, 63, 63, 64, 65, 65, "…", 249, 250, 250, 251, 253, 254, 254], "ζ = 1/2": [29, 29, 35, 35, 47, 47, 49, 50, 50, 52, 52, 52, 54, 54, 55, 63, 63, 63, 64, 64, 65, 65, "…", 249, 251, 251, 251, 252, 253, 253]}, "(ζ, ζ, 0)": {"ζ = 0": [0, 0, 0, 48, 48, 48, 50, 50, 50, 53, 53, 53, 60, 60, 60, 61, 61, 64, 64, 66, 66, 66, 68, 68, 68, 70, 70, 70, 72, 72, 72, 72, 72, 72, 73, 81, 81, 81, 81, 81, 81, 81, 81, "…", 237, 237, 248, 248, 248, 249, 249, 249, 251, 254, 254, 254], "ζ = 1/4*": [21, 23, 41, 42, 43, 46, 47, 50, 50, 52, 53, 54, 54, 57, 59, 59, "…", 250, 251, 253, 253, 254], "ζ = 1/2": [31, 37, 37, 38, 38, 47, 50, 50, 50, 51, 51, 52, 53, 53, 53, 57, 58, 58, 58, 62, 63, 63, "…", 248, 251, 251, 251, 252, 253, 253]}, "(ζ, ζ, ζ)": {"ζ = 0": [0, 0, 0, 48, 48, 48, 50, 50, 50, 53, 53, 53, 60, 60, 60, 61, 61, 64, 64, 66, 66, 66, 68, 68, 68, 70, 70, 70, 72, 72, 72, 72, 72, 72, 73, 81, 81, 81, 81, 81, 81, 81, 81, "…", 237, 237, 248, 248, 248, 249, 249, 249, 251, 254, 254, 254], "ζ = 1/4*": [25, 25, 41, 41, 43, 46, 48, 48, 48, 51, 51, 53, 56, 56, 57, 57, 57, 59, 60, 60, 64, 64, 65, "…", 249, 250, 250, 252, 252, 253, 253], "ζ = 1/2": [36, 36, 36, 41, 41, 41, 42, 42, 43, 43, 43, 47, 47, 47, 56, 56, 56, 56, 56, 56, 64, 64, 64, 68, 68, 68, 74, 74, 74, 77, 77, 77, 77, 80, 80, 80, 82, 82, 82, "…", 240, 240, 248, 248, 248, 248, 248, 248, 250, 254, 254, 254]}}, "density_of_states": {"bin_width_cm-1": 20, "percent_of_modes": [0, 2, 8, 9, 13, 8, 8, 5, 8, 12, 15, 7, 6]}, "mean_frequency_cm-1": 148, "mean_frequency_by_element_cm-1": {"Pd": 126, "Se": 172}, "debye_temperature_of_the_mean_frequency_K": 283, "widest_gap_cm-1": 0, "zero_point_energy_meV_per_atom": 27.4, "vibrational_free_energy_meV_per_atom": {"50 K": 27, "100 K": 22, "200 K": 0, "298 K": -33, "600 K": -178, "1000 K": -430}, "vibrational_entropy_J_per_K_mol_atoms": {"50 K": 4.8, "100 K": 13.7, "200 K": 27.7, "298 K": 36.9, "600 K": 53.9, "1000 K": 66.6}, "isochoric_heat_capacity_J_per_K_mol_atoms": {"50 K": 8.7, "100 K": 17.1, "200 K": 22.4, "298 K": 23.8, "600 K": 24.6, "1000 K": 24.8}, "isochoric_specific_heat_at_298_K_J_per_g_K": 0.254, "mean_on_site_force_constant_N_per_m": {"Pd": 122, "Se": 153}, "rms_displacement_along_one_axis_at_298_K_Å": {"Pd": 0.098, "Se": 0.086}, "rms_displacement_along_one_axis_at_0_K_Å": {"Pd": 0.04, "Se": 0.039}}, "measured": ["Measured: Debye temperature 234 K (calorimetric).", "Measured: Debye temperature 233.3 K (polycrystal, calorimetric, heat capacity).", "Measured: Debye temperature 233.3 K (cubic Pm-3m, ceramic, calorimetric, low-temperature heat capacity)."], "ground_state": {"method": "r²SCAN", "program": "dft", "energy_above_hull_meV_per_atom": 0, "magnetic_order": "none"}, "notes_on_the_results": {"notes": ["The zone's boundary is listed only where a wave doubles the cell. The softest mode there has 63% of its kinetic energy on Pd and 37% on Se, and moves the atoms mostly across the wavevector. Se moves furthest.", "The spectrum has no gap wider than 6 cm⁻¹."]}, "run_times": {"this_property": ["r²SCAN single point, 50 runs: from 22 s (64 atoms, 32 k-points) to 7.0 min (128 atoms, 16 k-points) on 16 vCPUs (AMD EPYC), summing to 3.8 h.", "phonopy, phonon spectrum and thermal properties from given force constants (64 atoms): 3 s on 4 vCPUs (Intel Xeon).", "phonopy, phonon density of states from given force constants (64 atoms): 2 s on 4 vCPUs (Intel Xeon).", "phonopy, phonon dispersion from given force constants (64 atoms): 2 s on 4 vCPUs (Intel Xeon).", "Together these used 61 vCPU-hours."]}}